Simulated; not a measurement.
{"formula": "CaAgSbTe3", "space_group": "P2_1/m", "property": "point defect", "of": {"defect": "N on Te's site", "site": ["Te", "2e", 0.5792, 0.25, 0.3379]}, "method": {"name": "HSE06 supercell at one k-point, with the atoms held where r²SCAN+rVV10 left them after a search in PBEsol, and corrected for its size", "program": "VASP 6.6.1, with our DFT code for the band gap and the permittivities, and pydefect 0.10.1 for the correction"}, "notes": ["Charges from +3 to −1 were calculated, in a supercell of 48 atoms whose images lie 11.6 Å apart. There, at one mean-value k-point, away from Γ, VASP relaxed 19 defect structures with PBEsol, and then, with r²SCAN+rVV10, the best at each charge that the defect held. A relaxation stops, often at its first step in the second functional, once it is predicted to gain under 4 meV more in the first or 8 meV in the second, and that gain is counted. One that runs out of steps may have up to 50 meV left. The size correction (after Kumagai and Oba) uses a static permittivity of 28 to 100 by axis. Of three sites it is on the one that is lowest at a charge of −1, by 0.45 and 0.56 eV in PBEsol. Its other charges were started only there, and on another site its levels may differ.", "Only the nearest neighbours are listed, so longer bonds may be left out.", "A shallow level's depth isn't the hybrid's own, since the model takes its mass and permittivity from the study in r²SCAN.", "The remaining notes are on the crystal's structure and ground state.", "r²SCAN+rVV10 puts Cu's and Ag's filled d levels too high, so such a compound's gap is typically 0.6 to 1.1 eV too narrow, and can close.", "With spin–orbit coupling a gap in r²SCAN+rVV10 is usually too narrow, so it needn't be nearer the real one than the gap without."], "caution": "Some of these results are doubtful; see the notes after them.", "structure": {"cell": {"a": 8.771, "b": 4.334, "c": 9.632, "beta": 102}, "sites": [["Ag", "2e", 0.0758, 0.25, 0.0797], ["Ca", "2e", 0.1802, 0.25, 0.7575], ["Sb", "2e", 0.6698, 0.25, 0.6532], ["Te", "2e", 0.0972, 0.25, 0.3831], ["Te", "2e", 0.5792, 0.25, 0.3379], ["Te", "2e", 0.7372, 0.25, 0.9901]], "relaxed_in": "r²SCAN+rVV10", "starting_structure": "a calculated one from the Alexandria database"}, "values": {"host_band_gap_eV": 1.22, "stable_charges": [0, -1], "transition_levels": [{"charges": "0/-1", "above_valence_band_eV": 0.0, "below_conduction_band_eV": 1.22, "kind": "shallow acceptor"}]}, "ground_state": {"method": "r²SCAN+rVV10", "program": "our DFT code", "energy_above_hull_meV_per_atom": 73, "magnetic_order": "none"}, "notes_on_the_results": {"notes": ["VASP then ran HSE06 on two of the defect's structures and on the perfect cell, with the atoms held. Those are the states that were stable in r²SCAN or might become so, and the hybrid hasn't tested any other charge. The valence-band top is the perfect cell's highest level, moved by r²SCAN's step from its k-point to the true top, and the gap of 1.2 eV is HSE06's by our DFT code. These values leave out spin–orbit coupling, which narrows the ground state's gap by 0.22 eV.", "As the Fermi level rises through the gap, the defect's charge goes from 0 to −1. (0/−1) is shallow: no deeper state of its hole was found, and a hydrogen-like model with a calculated band mass of 0.52 free-electron masses binds it by under 0.01 eV. No positive state was found to be stable in the gap.", "Counting from the valence-band top, the study from r²SCAN+rVV10's energies, in the same gap, has (0/−1) shallow, under 0.01 eV from the valence-band top by a hydrogen-like model.", "At a charge of −1, it has 3 Sb at 2.14 Å, where Te had 3 Sb at 2.97 to 3.09 Å and 2 Ca at 3.29 Å (of which 2 Ca are now 4.21 Å away), and lies 1.0 Å off the site.", "In HSE06 some of the charge is in a band at a charge of 0, so that state is left out.", "These further numbers aren't settled. A state at a charge of 0 isn't counted, since some of the charge is in a band. If it is counted, then by HSE06's own states, at 0 and −1, (0/−1) lies 0.10 eV inside the valence band. The energy of so spread a hole depends on the cell. At its one k-point, the perfect crystal's highest filled level lies 0.27 eV below the valence-band top, and the hole gains up to 0.09 eV by exchange with itself."], "on_the_method": {"known_error": "Only two deep acceptors' levels were checked, which were 0.06 and 0.13 eV deeper than measured."}}, "run_times": {"this_property": ["Our DFT code, r²SCAN single point, 2 runs (12 atoms): 12 s (30 k-points) and 23 s (120 k-points) on 4 vCPUs (AMD EPYC).", "Our DFT code, r²SCAN single point with band energies (12 atoms, 72 k-points, bands at 92 k-points): 21 s on 16 vCPUs (AMD EPYC).", "Our DFT code, r²SCAN single point with band energies, 3 runs (12 atoms): from 26 s (72 k-points, bands at 21 k-points) to 33 s (70 k-points, bands at 4 k-points) on 4 vCPUs, summing to 88 s.", "Our DFT code, HSE06 single point with band energies (12 atoms, 48 k-points, bands at 4 k-points): 3.1 min on 16 vCPUs (AMD EPYC).", "Our DFT code, HSE06 single point (12 atoms, 48 k-points): 1.9 min on 16 vCPUs (AMD EPYC).", "Our DFT code, r²SCAN DFPT Γ-point phonons, permittivity and Born charges with their ground state (12 atoms, 72 k-points, 216-point k-mesh for the density and further k-points of its own for the field's response): 8.4 min on 16 vCPUs (Intel Xeon).", "pydefect, finite-size charge corrections, 21 runs: 2 to 4 s each on 4 vCPUs, summing to 55 s.", "Its runs, timed or not, include those on the perfect crystal, and the semilocal search for the defect's structures."]}}